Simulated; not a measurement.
{"formula": "Mg2Zn11", "space_group": "Pm-3", "property": "relaxed structure and formation energy", "method": {"name": "r²SCAN", "program": "dft", "known_error": "On alloys and other crystals with few anions or none in our tests, it missed measured formation enthalpies by 0.05 eV per atom and volumes by 1.5% on average. Its competing phases and elements may have used one too. Put on one zero, their energies agreed within 0.13 meV per atom in nine of ten, but about one magnetic run in fifty ended in another state."}, "notes": ["The hull is built from a list of measured and predicted phases of these elements, in the same method. Most of those were relaxed by a learned potential and then loosely by DFT, which in a few left the potential's cell as it was.", "The states at the Fermi level are averaged over about 0.1 eV.", "A label such as Zn1 counts that element's sites, in the structure's order.", "The formation energy is relative to hcp Mg and hcp Zn.", "Our list of phases has no other structure of this formula, so none was compared."], "caution": "Some of these results are doubtful; see the notes after them.", "structure": {"cell": {"a": 8.398}, "sites": [["Mg", "6f", 0.1986, 0, 0.5], ["Zn", "1a", 0, 0, 0], ["Zn", "6g", 0.3388, 0.5, 0], ["Zn", "6h", 0.2702, 0.5, 0.5], ["Zn", "8i", 0.2817, 0.2817, 0.2817], ["Zn", "12j", 0, 0.1578, 0.2635]], "relaxed_in": "r²SCAN", "before_relaxation": {"source": "a measured one from the Crystallography Open Database", "space_group": "Pm-3", "cell": {"a": 8.552}, "sites": [["Mg", "6f", 0.18, 0, 0.5], ["Zn", "1a", 0, 0, 0], ["Zn", "6g", 0.34, 0.5, 0], ["Zn", "6h", 0.265, 0.5, 0.5], ["Zn", "8i", 0.278, 0.278, 0.278], ["Zn", "12j", 0, 0.157, 0.257]]}}, "values": {"formation_energy_eV_per_atom": -0.084, "energy_above_hull_meV_per_atom": 0, "cohesive_energy_eV_per_atom": 1.59, "band_gap_eV": 0.0, "states_at_fermi_level_per_eV_per_atom": 0.2, "unenhanced_sommerfeld_coefficient_mJ_per_K2_per_mol_of_atoms": 0.48, "density_g_per_cm3": 6.46, "volume_Å3_per_atom": 15.19, "magnetic_order": "none", "dimensions_of_bonding": 3, "is_polar": false, "nearest_neighbours_Å": {"Zn–Zn": 2.5, "Mg–Zn": 2.87}, "neighbours": {"Mg": "14 Zn at 2.87 to 3.30 Å and 1 Mg at 3.33 Å", "Zn1": "12 Zn at 2.58 Å [icosahedron]", "Zn2": "9 Zn at 2.50 to 3.03 Å and 4 Mg (2 at 2.87 and 2 at 3.30 Å)", "Zn3": "10 Zn (4 at 2.59, 2 at 2.64 and 4 at 2.73 Å)", "Zn4": "9 Zn (6 at 2.59 and 3 at 3.03 Å) and 3 Mg at 3.07 Å", "Zn5": "9 Zn at 2.50 to 2.73 Å and 3 Mg (2 at 2.91 and 1 at 2.92 Å) [icosahedron]"}, "lowest_mixture_of_other_formulas": [{"formula": "Zn", "share_of_atoms": 0.538}, {"formula": "MgZn2", "space_group": "P6_3/mmc", "share_of_atoms": 0.462, "formation_energy_eV_per_atom": -0.165, "structure_is_from": "the Materials Project"}], "energy_above_that_mixture_meV_per_atom": -7}, "measured": ["Measured at an unlisted temperature: a = 8.552 Å (Acta Chemica Scandinavica 3, 835, 1949; COD 1522821). The relaxed volume is 5.3% smaller. In the measured cell, the relaxed fractional coordinates put every atom within 0.16 Å of its measured place. One Mg atom's nearest Mg in the measured crystal lies at 3.08 Å, and in the relaxed one those two lie 3.34 Å apart. One Zn atom's 2 nearest Mg in the measured crystal lie at a mean of 3.06 Å, and in the relaxed one the same atoms lie at a mean of 2.87 Å. Either the calculation or the measurement may be at fault, since published coordinates are often much less sure than the cell.", "Measured: formation enthalpy -116.5 kJ/mol (298 K, acid solution calorimetry).", "Measured: formation enthalpy -0.09286 eV/atom (298 K, acid solution calorimetry).", "Measured: volume 16.04 Å³/atom (diffraction)."], "notes_on_the_results": {"notes": ["DFT reaches this structure both by itself and after a learned potential has taken the relaxation's first steps. No distortion of lower symmetry was looked for, except any that an order of spins or orbitals brings, so the crystal may be unstable against one.", "Its volume ends 5% smaller than in the measured structure from which it began, which is beyond the usual error.", "The relaxed crystal is itself among the listed phases, one from the Materials Project, and the Materials Project or the COD lists a sample in its space group.", "No lower state came from starting with parallel spins."]}, "run_times": {"relaxation_and_ground_state": ["The learned potential PET-MAD, first guess at the structure, which DFT may not use (39 atoms): 13 s on 4 vCPUs (Intel Xeon).", "r²SCAN single point, 5 runs (39 atoms): from 14 s (3×3×3 k-mesh, spin-polarised) to 17 s (250 k-points) on 16 vCPUs, summing to 78 s.", "r²SCAN single point (39 atoms, 54 k-points, light settings): 27 s on 4 vCPUs (AMD EPYC).", "r²SCAN relaxation, 2 runs (39 atoms, 4 steps): 15 s (32 k-points) and 21 s (5×5×5 k-mesh) on 16 vCPUs (AMD EPYC).", "r²SCAN single point with band energies (39 atoms, 5×5×5 k-mesh, bands at 35 k-points): 24 s on 16 vCPUs (Intel Xeon).", "Together these used 39 vCPU-minutes."]}}